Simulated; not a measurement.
{"formula": "Co5GaAl2B2", "space_group": "P4/mbm", "property": "electric field gradients and quadrupole couplings", "method": {"name": "r²SCAN", "program": "dft", "known_error": "In our tests on 74 crystals, none a known magnet or with a U, 83 quadrupole couplings lay typically 10% from the measured ones, but small ones can be far off, and in four salts with nearly degenerate d orbitals Fe's Mössbauer splittings were mostly 1.6 to 3 times too large."}, "notes": ["The gradients are for atoms at rest. Vzz is the tensor's principal value of largest size. A coupling is the size of eQVzz/h, for the isotope's tabulated quadrupole moment Q (Stone, IAEA, INDC(NDS)-0833, 2021). A site's number counts its element's sites in the structure's order.", "The gradients are those of the magnetic state, whose order, uneven filling of the orbitals or slight distortion can give a site a gradient or an asymmetry that the structure's symmetry forbids. Where it makes a site's atoms differ, the largest is given. An NQR line leaves out the hyperfine field of that order, which would split it.", "The remaining notes are on the crystal's structure and ground state.", "r²SCAN puts the magnetic metals Cr, Fe and Co too low in energy beside many of their compounds, so one that has been made can seem unstable, most of all where that element is among its competing phases."], "caution": "The crystal's structure or ground state is in some doubt; see the notes after the results.", "structure": {"cell": {"a": 8.484, "c": 2.789}, "sites": [["Co", "2c", 0, 0.5, 0.5], ["Co", "8j", 0.0721, 0.2172, 0.5], ["Ga", "2a", 0, 0, 0], ["Al", "4g", 0.175, 0.675, 0], ["B", "4g", 0.3762, 0.8762, 0]], "relaxed_in": "r²SCAN", "starting_structure": "a calculated one from the Alexandria database"}, "values": {"sites": {"Co1": {"Vzz_1e21_V_per_m2": 4.19, "asymmetry": 0.54, "isotope": "59Co", "quadrupole_coupling_size_MHz": 42.6, "highest_NQR_line_MHz": 8.85}, "Co2": {"Vzz_1e21_V_per_m2": 1.81, "asymmetry": 0.68, "isotope": "59Co", "quadrupole_coupling_size_MHz": 18.4, "highest_NQR_line_MHz": 3.75}, "Ga": {"Vzz_1e21_V_per_m2": 1.66, "asymmetry": 0.0, "isotope": "69Ga", "quadrupole_coupling_size_MHz": 6.88, "highest_NQR_line_MHz": 3.44}, "Al": {"Vzz_1e21_V_per_m2": 1.03, "asymmetry": 0.62, "Vzz_axis": "at right angles to c", "isotope": "27Al", "quadrupole_coupling_size_MHz": 3.64, "highest_NQR_line_MHz": 1.03}, "B": {"Vzz_1e21_V_per_m2": -0.55, "asymmetry": 0.61, "isotope": "11B", "quadrupole_coupling_size_MHz": 0.536, "highest_NQR_line_MHz": 0.284}}}, "ground_state": {"method": "r²SCAN", "program": "dft", "energy_above_hull_meV_per_atom": 18, "magnetic_order": "antiferromagnetic"}, "notes_on_the_results": {"notes": ["By Löwdin's projections, Al's p orbital along the axis of Vzz holds 0.74 electrons, and the two across it 0.74 each on average. These counts move charge from anions to cations, so they compare only between sites with like neighbours, and to about 0.03 electron. In our tests an imbalance of under 0.2 electron followed the gradient poorly.", "At Co1, Co2, Ga and B, a coarser mesh of k-points may change the gradient by up to a quarter, or by 0.04 × 10²¹ V/m² where it is small.", "The remaining notes are on the crystal's structure and ground state.", "DFT often gives a metal weak moments that the real one lacks, so this one's may not be real."]}, "run_times": {"this_property": ["r²SCAN single point with electric field gradients, 2 runs (20 atoms, spin-polarised): 77 s (450 k-points) and 1.9 min (936 k-points) on 16 vCPUs (AMD EPYC).", "r²SCAN single point (20 atoms, 450 k-points, spin-polarised): 85 s on 16 vCPUs (AMD EPYC).", "Together these used 74 vCPU-minutes."]}}